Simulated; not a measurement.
{"formula": "KGa2PaBr8", "space_group": "P2/m", "property": "orbital make-up of the electronic states", "method": {"name": "r²SCAN+rVV10, with Löwdin's projections of the states", "program": "our DFT code", "known_error": "In our tests on 61 crystals, our DFT code and VASP agreed within 0.05 eV on a centre and 1 point on a share nine times in ten, but another choice of orbitals often changes a share by 10 to 60% of itself, and typically moves a centre by 0.1 eV, or by 0.3 for an early metal's d and 0.7 for a metal's p."}, "notes": ["Our DFT code projects the states on free atoms' orbitals, made orthogonal by Löwdin's method, and our own script averages over energy, so counts and shares are approximate.", "A shell's centre is the mean energy of the middle 80% of its filled states, over all its element's atoms, and its marks are the means around their 10% and 90% points. Its count includes its share of the bonds, so a formally empty shell has one too.", "Energies are from the valence-band top, and states are counted down to −12 eV, or −17 for K 3p, Ga 4s, Ga 4p, Pa 6d and Br 4p. A shell may have gaps between its marks, so its centre is a mean and needn't be a level. Weight in a distant band can pull a mark far out, and the centre too.", "In reality the 5f states of Pa are much changed by spin–orbit coupling and by correlation, which are left out, so their figures are only a rough guide.", "The shares of the highest filled and the lowest empty state are means over any states that are degenerate with them. Those within 0.3 eV can differ, since a flatter band nearby can outweigh that state.", "The rest of the states lies in shells that aren't named, such as most elements' outer s, or in no orbital, as between the atoms. Most metals' empty p shells aren't projected on, so their neighbours' counts and shares take in part of that weight.", "The d shell of Pa is wide enough to take in part of the neighbours' states, so its weight in the filled states can be too high.", "These states are calculated without spin–orbit coupling, which would split Br 4p.", "The remaining notes are on the crystal's structure and ground state.", "Few compounds of Pa have been made, so a missing competing phase is likelier than usual.", "Where empty 5f levels set the gap, that in r²SCAN+rVV10 can be far narrower than a hybrid functional's, and we haven't tested it against measurement.", "With spin–orbit coupling a gap in r²SCAN+rVV10 is usually too narrow, so it needn't be nearer the real one than the gap without."], "values": {"filled_shells": {"K 3p": {"electrons_per_atom": 6.0, "centre_eV": -13.2, "lower_mark_eV": -13.3, "upper_mark_eV": -13.1}, "Ga 4s": {"electrons_per_atom": 1.9, "centre_eV": -3.13, "lower_mark_eV": -5.2, "upper_mark_eV": -0.2}, "Ga 4p": {"electrons_per_atom": 1.0, "centre_eV": null, "lower_mark_eV": null, "upper_mark_eV": -0.9}, "Pa 6d": {"electrons_per_atom": 2.6, "centre_eV": null, "lower_mark_eV": null, "upper_mark_eV": -3.0}, "Pa 5f": {"electrons_per_atom": 1.6, "centre_eV": -2.51, "lower_mark_eV": -3.0, "upper_mark_eV": -1.0}, "Br 4p": {"electrons_per_atom": 5.2, "centre_eV": -2.73, "lower_mark_eV": -4.1, "upper_mark_eV": -1.6}}, "shares_within_0.3_eV_of_the_valence_band_top_percent": {"Br 4p": 48, "Ga 4s": 36, "Ga 4p": 7, "Pa 5f": 5, "Pa 6d": 1, "the rest": 2}, "shares_within_0.3_eV_of_the_conduction_band_bottom_percent": {"Pa 5f": 93, "Br 4p": 6, "the rest": 1}, "shares_of_the_highest_filled_state_percent": {"Br 4p": 54, "Ga 4s": 38, "Ga 4p": 6, "Pa 6d": 2, "the rest": 1}, "shares_of_the_lowest_empty_state_percent": {"Pa 5f": 100}}, "structure": {"cell": {"a": 6.871, "b": 9.08, "c": 7.078, "beta": 91.12}, "sites": [["K", "1a", 0, 0, 0], ["Ga", "2l", 0.5, 0.2213, 0.5], ["Pa", "1b", 0, 0.5, 0], ["Br", "2m", 0.2594, 0, 0.3761], ["Br", "2n", 0.2051, 0.5, 0.3265], ["Br", "4o", 0.2438, 0.2882, 0.8657]], "relaxed_in": "r²SCAN+rVV10", "starting_structure": "a calculated one from the Alexandria database"}, "ground_state": {"method": "r²SCAN+rVV10", "program": "our DFT code", "energy_above_hull_meV_per_atom": 120, "magnetic_order": "none"}, "notes_on_the_results": {"notes": ["Part of Ga 4p lies far down, among the s bands, which pull its lower mark down to −14.7 eV, and can pull its centre too, which comes out at −4.47 eV, so neither is given as a value.", "Part of Pa 6d lies far down, among the s bands, which pull its lower mark down to −15.2 eV, and can pull its centre too, which comes out at −5.34 eV, so neither is given as a value.", "The highest energy at which K 3p holds most of the states is −13.11 eV, and the next band begins 7.80 eV above that."]}, "run_times": {"this_property": ["Our DFT code, r²SCAN+rVV10 single point with density of states (12 atoms, 80 k-points, 384-point k-mesh for the density of states): 54 s on 16 vCPUs (Intel Xeon)."]}}